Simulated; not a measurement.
{"formula": "CrFe", "space_group": "P4/nmm", "property": "altermagnetism and spin splitting", "method": {"name": "r²SCAN", "program": "dft", "known_error": "Its classing of a given order agreed with a second analysis for all 137 antiferromagnets in our tests, so it is as sure as the calculated order and structure."}, "notes": ["The remaining notes are on the crystal's structure and ground state.", "r²SCAN puts the magnetic metals Cr, Fe and Co too low in energy beside many of their compounds, so one that has been made can seem unstable, most of all where that element is among its competing phases.", "r²SCAN can give a metal moments that are too large, or that the real one lacks, and can choose the wrong order."], "structure": {"origin_choice": 2, "cell": {"a": 2.922, "c": 5.789}, "sites": [["Cr", "2c", 0.25, 0.25, 0.1263], ["Fe", "2c", 0.25, 0.25, 0.6164]], "relaxed_in": "r²SCAN", "starting_structure": "a calculated one from the Alexandria database"}, "values": {"is_altermagnet": false, "largest_spin_moment_within_a_sphere_μB": 2.72}, "ground_state": {"method": "r²SCAN", "program": "dft", "energy_above_hull_meV_per_atom": 152, "magnetic_order": "antiferromagnetic"}, "notes_on_the_results": {"notes": ["In the calculated order, spins are parallel out to 2.47 Å, and opposed in all of the Cr–Cr pairs at 2.53 Å and in all of the Cr–Fe pairs at 2.55 Å. The real crystal's pattern can be another.", "It isn't an altermagnet, since a translation takes one spin's atoms to the other's, which makes the two spins' bands the same at every k-point. None of the orders that were searched is one.", "The remaining notes are on the crystal's structure and ground state.", "The crystal's relaxation began in space group P2_1/m with 4 atoms in the primitive cell, and ended within 0.03 Å of the higher symmetry of space group P4/nmm."]}}